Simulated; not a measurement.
{"subject": "Diffusion of P in place of Si, with one Si vacancy, along the (101) twin boundary of NiSi (MnP type)", "series": ["Vacancies, alone or with a guest, diffusing along the (101) twin boundary of NiSi (MnP type), in which the moving element changes", "Diffusion of P in place of Si, with one Si vacancy, along grain boundaries of NiSi (MnP type), in which the boundary changes"], "method": "Plane-wave PAW r²SCAN, at a cutoff of 480 eV, with no spin–orbit coupling, zero-point energy, tunnelling or entropy. The periodic cell has 224 sites and one defect, 10.1 Å from its images. Its size is fixed, as are the atoms at its second boundary, 13.3 Å away. The perfect crystal's cell has 96 sites, and meshes that are about as dense. A learned potential proposed the defect's forms and the hops between them, some of several atoms at once, within about 4.5 Å of the boundary. An optimiser of ours then relaxed on r²SCAN's forces the forms that might be lowest, and the forms and saddles of the lowest routes, aiming at 0.03 eV/Å, on 4 k-points and with a Gaussian smearing of 0.25 eV. Those runs had no spin. It passed by those of the host's hops that the potential, corrected by the case's DFT results, put about 0.3 eV or more under their route's top. For some lesser hop it found only a path that stays under the route's top, and no saddle. Hops in which atoms pass from site to site in a ring round the cell, or that take an antisite about half its width from the rest of the defect, were left out. Each relaxed hop was traced from end to end, in steps that move no atom by more than about 1 Å, so a short one may have no points but its ends and its top. No frequencies were calculated. Each energy is a single point on 21 k-points, with a search for lower electronic states, extrapolated from a smearing of 0.15 eV. There the program solves a few k-points and interpolates to the rest, and the search's trials take a coarser mesh. The other methods are such single points on r²SCAN's deciding structures, on 21 k-points, scaled to their own volume of NiSi: PBEsol (360 eV, lengths × 0.9978) and RPBE (360 eV, lengths × 1.0162). Lengths, charges and moments are r²SCAN's. A route is a chain of hops that carries P on without end, at least partly along the named direction, and its migration barrier is its highest point over that defect's lowest form. A guest and its vacancy or extra atom travel together, within about half the cell's width, so routes on which they part are left out. Of the host's atoms only Si was sent from site to site, so forms and routes with antisites weren't sought, though any that turned up count. They could raise or lower the barrier. Each migration barrier counts from the lowest state in its own cell, so where the boundary binds the mover it can have a higher one than the crystal and still carry more.", "known_errors": "In random cases without a gap, a second search, twice as hard and on another potential, changed the easiest direction's value by 0.03 eV on average (2% of the mean value), and by over 0.1 eV in 4 of 32, and the other direction's by 0.02 eV on average (1% of the mean value), and by over 0.1 eV in 3 of 32. In tests, mostly of metals' grain boundaries, a new search in a cell of about twice the area changed the easiest direction's value by 0.15 eV on average (8% of the mean value), and by over 0.1 eV in 7 of 12, and the other direction's by 0.13 eV on average (6% of the mean value), and by over 0.1 eV in 3 of 11. One ordered boundary or interface at 0 K isn't a real one, which is more disordered and has many routes. ", "lab_check": "Too few measurements could be compared to pass or fail our migration barriers in conducting compounds. The mean error of r²SCAN was 1.56 eV for 3 loosely measured activation energies of guests in films of TiN (205% of their size, with all of ours too high). Such measurements disagree widely, and a film may have open gaps between its grains.", "clean_boundary": {"method": "r²SCAN", "crystal": "MnP type", "disorientation_deg": 85.01, "energy_J_m2": 0.573, "excess_volume_A": 0.15, "roomiest_hole_radius_A": 2.06, "roomiest_hole_radius_in_the_bulk_A": 1.93, "repeat_in_coincidence_cells": 2, "found_by": "A search of 978 trials on interatomic potentials, ranked by the learned PET-MAD, varied the grains' slide, the boundary's number of atoms and its repeat, at the crystal's composition. r²SCAN relaxed the lowest candidates, and this is the lowest of those that ended soundly, or the simplest that ties with it."}, "in_the_perfect_crystal": [{"defect": "P in place of Si, with one Si vacancy", "searched": {"PET-MAD": {"starts": 53, "forms": 31, "paths": 213}, "r²SCAN": {"forms": 10, "paths": 4, "further_tops_looked_at": 3}}, "forms": [{"form": "A", "P": {"neighbours_A": {"Ni": [2.22, 2.23, 2.25, 2.3, 2.39, 2.42], "Si": [2.6]}, "next_atom_beyond_those_A": 3.15, "Voronoi_volume_A3": 12.7, "from_the_nearest_Si_site_A": 0.1, "Bader_charge_e": -0.32}, "emptiest_Si_site_before_it_was_emptied": {"neighbours_A": {"Ni": [2.26, 2.31, 2.31, 2.36, 2.39, 2.39], "Si": [2.65, 2.65]}, "next_atom_beyond_those_A": 3.16, "Voronoi_volume_A3": 12.3}, "nearest_atom_to_that_site_now_A": 2.26, "P_to_that_A": 2.56, "over_the_lowest_form_eV": {"r²SCAN": 0.0}}, {"form": "B", "P": {"neighbours_A": {"Ni": [2.18, 2.27, 2.28, 2.3, 2.35, 2.4], "Si": [2.65, 2.69]}, "next_atom_beyond_those_A": 3.19, "Voronoi_volume_A3": 12.1, "from_the_nearest_Si_site_A": 0.1, "Bader_charge_e": -0.35}, "emptiest_Si_site_before_it_was_emptied": {"neighbours_A": {"Ni": [2.26, 2.31, 2.31, 2.36, 2.39, 2.39], "Si": [2.65, 2.65]}, "next_atom_beyond_those_A": 3.16, "Voronoi_volume_A3": 12.3}, "nearest_atom_to_that_site_now_A": 2.25, "P_to_that_A": 3.24, "over_the_lowest_form_eV": {"r²SCAN": 0.06}}, {"form": "C", "P": {"neighbours_A": {"Ni": [2.21, 2.23, 2.27, 2.3, 2.35, 2.36]}, "next_atom_beyond_those_A": 2.68, "Voronoi_volume_A3": 11.9, "from_the_nearest_Si_site_A": 0.07, "Bader_charge_e": -0.33}, "emptiest_Si_site_before_it_was_emptied": {"neighbours_A": {"Ni": [2.26, 2.31, 2.31, 2.36, 2.39, 2.39], "Si": [2.65, 2.65]}, "next_atom_beyond_those_A": 3.16, "Voronoi_volume_A3": 12.3}, "nearest_atom_to_that_site_now_A": 2.27, "P_to_that_A": 3.3, "over_the_lowest_form_eV": {"r²SCAN": 0.09}}, {"form": "D", "P": {"neighbours_A": {"Ni": [2.2, 2.21, 2.27, 2.31, 2.35, 2.38], "Si": [2.66, 2.68]}, "next_atom_beyond_those_A": 3.19, "Voronoi_volume_A3": 11.9, "from_the_nearest_Si_site_A": 0.06, "Bader_charge_e": -0.31}, "emptiest_Si_site_before_it_was_emptied": {"neighbours_A": {"Ni": [2.26, 2.31, 2.31, 2.36, 2.39, 2.39], "Si": [2.65, 2.65]}, "next_atom_beyond_those_A": 3.16, "Voronoi_volume_A3": 12.3}, "nearest_atom_to_that_site_now_A": 2.24, "P_to_that_A": 4.65, "over_the_lowest_form_eV": {"r²SCAN": 0.15}}], "main_hops": [{"hop": 1, "between_forms": ["A", "A"], "atoms_that_move_A": [["P", 2.47]], "P_at_the_top": {"neighbours_A": {"Ni": [2.1, 2.11]}, "next_atom_beyond_those_A": 2.39, "Voronoi_volume_A3": 14.0, "Bader_charge_e": -0.36}, "top_over_its_two_ends_eV": {"r²SCAN": [1.23, 1.23]}, "top_over_the_lowest_form_eV": {"r²SCAN": 1.23}}, {"hop": 2, "between_forms": ["A", "D"], "atoms_that_move_A": [["Si", 3.18]], "Si_at_the_top": {"neighbours_A": {"Ni": [2.17, 2.17, 2.2, 2.32], "Si": [2.3, 2.53]}, "next_atom_beyond_those_A": 2.94, "Voronoi_volume_A3": 13.2, "Bader_charge_e": 0.46}, "top_over_its_two_ends_eV": {"r²SCAN": [1.48, 1.33]}, "top_over_the_lowest_form_eV": {"r²SCAN": 1.48}}], "lowest_route_in_any_direction": {"hops_in_a_repeat": 14, "repeat_A": 3.35, "highest_hop": 2, "migration_barrier_eV": {"r²SCAN": 1.48, "PBEsol": 1.58, "RPBE": 1.38}}}], "at_the_boundary": [{"defect": "P in place of Si, with one Si vacancy", "searched": {"PET-MAD": {"starts": 284, "forms": 381, "paths": 1028}, "r²SCAN": {"forms": 52, "paths": 27, "further_tops_looked_at": 29}}, "forms": [{"form": "A", "P": {"height_A": 0.39, "neighbours_A": {"Ni": [2.21, 2.21, 2.22, 2.37, 2.37, 2.38, 2.39]}, "next_atom_beyond_those_A": 3.09, "Voronoi_volume_A3": 12.1, "from_the_nearest_Si_site_A": 0.16, "Bader_charge_e": -0.31}, "emptiest_Si_site_before_it_was_emptied": {"height_A": 3.19, "neighbours_A": {"Ni": [2.31, 2.35, 2.35, 2.39, 2.4, 2.4], "Si": [2.63, 2.63]}, "next_atom_beyond_those_A": 2.9, "Voronoi_volume_A3": 12.6}, "nearest_atom_to_that_site_now_A": 2.33, "P_to_that_A": 2.8, "over_the_lowest_form_eV": {"r²SCAN": 0.0}}, {"form": "B", "P": {"height_A": 2.58, "neighbours_A": {"Ni": [2.22, 2.23, 2.26, 2.31, 2.35, 2.4], "Si": [2.58]}, "next_atom_beyond_those_A": 3.14, "Voronoi_volume_A3": 12.8, "from_the_nearest_Si_site_A": 0.13, "Bader_charge_e": -0.32}, "emptiest_Si_site_before_it_was_emptied": {"height_A": 3.19, "neighbours_A": {"Ni": [2.31, 2.35, 2.35, 2.39, 2.4, 2.4], "Si": [2.63, 2.63]}, "next_atom_beyond_those_A": 2.9, "Voronoi_volume_A3": 12.6}, "nearest_atom_to_that_site_now_A": 2.33, "P_to_that_A": 2.51, "over_the_lowest_form_eV": {"r²SCAN": 0.06}}, {"form": "C", "P": {"height_A": 0.1, "neighbours_A": {"Ni": [2.2, 2.2, 2.27, 2.37, 2.38], "Si": [2.59]}, "next_atom_beyond_those_A": 3.14, "Voronoi_volume_A3": 13.8, "from_the_nearest_Si_site_A": 0.12, "Bader_charge_e": -0.3}, "emptiest_Si_site_before_it_was_emptied": {"height_A": 1.82, "neighbours_A": {"Ni": [2.29, 2.32, 2.32, 2.32, 2.44], "Si": [2.66, 2.67, 2.71]}, "next_atom_beyond_those_A": 2.93, "Voronoi_volume_A3": 13.4}, "nearest_atom_to_that_site_now_A": 2.29, "P_to_that_A": 2.55, "over_the_lowest_form_eV": {"r²SCAN": 0.31}}, {"form": "D", "P": {"height_A": 2.46, "neighbours_A": {"Ni": [2.17, 2.24, 2.29, 2.31, 2.31, 2.37], "Si": [2.63, 2.68]}, "next_atom_beyond_those_A": 3.21, "Voronoi_volume_A3": 11.9, "from_the_nearest_Si_site_A": 0.14, "Bader_charge_e": -0.36}, "emptiest_Si_site_before_it_was_emptied": {"height_A": 0.3, "neighbours_A": {"Ni": [2.25, 2.3, 2.3, 2.38, 2.38, 2.42, 2.42]}, "next_atom_beyond_those_A": 2.9, "Voronoi_volume_A3": 12.1}, "nearest_atom_to_that_site_now_A": 2.11, "P_to_that_A": 3.25, "over_the_lowest_form_eV": {"r²SCAN": 0.31}}, {"form": "E", "P": {"height_A": 0.37, "neighbours_A": {"Ni": [2.2, 2.22, 2.25, 2.3, 2.34, 2.37, 2.43]}, "next_atom_beyond_those_A": 2.85, "Voronoi_volume_A3": 11.6, "from_the_nearest_Si_site_A": 0.19, "Bader_charge_e": -0.34}, "emptiest_Si_site_before_it_was_emptied": {"height_A": 1.82, "neighbours_A": {"Ni": [2.29, 2.31, 2.32, 2.32, 2.44], "Si": [2.66, 2.67, 2.71]}, "next_atom_beyond_those_A": 2.93, "Voronoi_volume_A3": 13.4}, "nearest_atom_to_that_site_now_A": 2.31, "P_to_that_A": 3.29, "over_the_lowest_form_eV": {"r²SCAN": 0.31}}, {"form": "F", "P": {"height_A": 1.78, "neighbours_A": {"Ni": [2.2, 2.23, 2.27, 2.27, 2.45], "Si": [2.66]}, "next_atom_beyond_those_A": 2.79, "Voronoi_volume_A3": 13.6, "from_the_nearest_Si_site_A": 0.08, "Bader_charge_e": -0.29}, "emptiest_Si_site_before_it_was_emptied": {"height_A": 0.21, "neighbours_A": {"Ni": [2.29, 2.31, 2.31, 2.36, 2.37], "Si": [2.67, 2.67]}, "next_atom_beyond_those_A": 3.08, "Voronoi_volume_A3": 13.5}, "nearest_atom_to_that_site_now_A": 2.25, "P_to_that_A": 2.6, "over_the_lowest_form_eV": {"r²SCAN": 0.36}}, {"form": "G", "P": {"height_A": 0.27, "neighbours_A": {"Ni": [2.21, 2.25, 2.26, 2.27, 2.35]}, "next_atom_beyond_those_A": 2.69, "Voronoi_volume_A3": 13.0, "from_the_nearest_Si_site_A": 0.72, "Bader_charge_e": -0.29}, "emptiest_Si_site_before_it_was_emptied": {"height_A": 2.58, "neighbours_A": {"Ni": [2.26, 2.3, 2.3, 2.34, 2.35, 2.37], "Si": [2.63, 2.64]}, "next_atom_beyond_those_A": 3.13, "Voronoi_volume_A3": 12.1}, "nearest_atom_to_that_site_now_A": 2.26, "P_to_that_A": 3.03, "over_the_lowest_form_eV": {"r²SCAN": 0.4}}, {"form": "H", "P": {"height_A": 1.85, "neighbours_A": {"Ni": [2.24, 2.25, 2.27, 2.27, 2.4], "Si": [2.66, 2.73, 2.73]}, "next_atom_beyond_those_A": 3.05, "Voronoi_volume_A3": 13.0, "from_the_nearest_Si_site_A": 0.04, "Bader_charge_e": -0.3}, "emptiest_Si_site_before_it_was_emptied": {"height_A": 1.82, "neighbours_A": {"Ni": [2.29, 2.31, 2.32, 2.32, 2.44], "Si": [2.66, 2.67, 2.71]}, "next_atom_beyond_those_A": 2.93, "Voronoi_volume_A3": 13.4}, "nearest_atom_to_that_site_now_A": 2.3, "P_to_that_A": 6.23, "over_the_lowest_form_eV": {"r²SCAN": 0.58}}, {"form": "I", "P": {"height_A": 1.84, "neighbours_A": {"Ni": [2.24, 2.25, 2.26, 2.27, 2.41]}, "next_atom_beyond_those_A": 2.67, "Voronoi_volume_A3": 13.1, "from_the_nearest_Si_site_A": 0.03, "Bader_charge_e": -0.29}, "emptiest_Si_site_before_it_was_emptied": {"height_A": 1.82, "neighbours_A": {"Ni": [2.29, 2.31, 2.32, 2.32, 2.44], "Si": [2.66, 2.67, 2.71]}, "next_atom_beyond_those_A": 2.93, "Voronoi_volume_A3": 13.4}, "nearest_atom_to_that_site_now_A": 1.79, "P_to_that_A": 6.22, "host_atoms_well_off_their_sites": 1, "over_the_lowest_form_eV": {"r²SCAN": 1.02}}], "main_hops": [{"hop": 1, "between_forms": ["C", "F"], "atoms_that_move_A": [["P", 2.49]], "P_at_the_top": {"height_A": 0.37, "neighbours_A": {"Ni": [2.08, 2.08, 2.25, 2.3], "Si": [2.53]}, "next_atom_beyond_those_A": 2.89, "Voronoi_volume_A3": 15.3, "Bader_charge_e": -0.25}, "top_over_its_two_ends_eV": {"r²SCAN": [0.7, 0.65]}, "top_over_the_lowest_form_eV": {"r²SCAN": 1.01}}, {"hop": 2, "between_forms": ["one that isn't listed", "one that isn't listed"], "atoms_that_move_A": [["Si", 2.52]], "Si_at_the_top": {"height_A": 0.52, "neighbours_A": {"Ni": [2.11, 2.12]}, "next_atom_beyond_those_A": 2.41, "Voronoi_volume_A3": 15.8, "Bader_charge_e": 0.73}, "top_over_the_lowest_form_eV": {"r²SCAN": 1.31}}, {"hop": 3, "between_forms": ["one that isn't listed", "I"], "atoms_that_move_A": [["Si", 1.73]], "Si_at_the_top": {"height_A": 1.69, "neighbours_A": {"Ni": [2.2, 2.25, 2.26, 2.56, 2.83], "Si": [2.51, 2.65, 2.77, 2.79]}, "next_atom_beyond_those_A": 3.19, "Voronoi_volume_A3": 14.0, "Bader_charge_e": 0.45}, "top_over_the_lowest_form_eV": {"r²SCAN": 1.33}}, {"hop": 4, "between_forms": ["one that isn't listed", "one that isn't listed"], "atoms_that_move_A": [["Si", 2.54]], "Si_at_the_top": {"height_A": 0.47, "neighbours_A": {"Ni": [2.11, 2.12]}, "next_atom_beyond_those_A": 2.41, "Voronoi_volume_A3": 16.0, "Bader_charge_e": 0.71}, "top_over_the_lowest_form_eV": {"r²SCAN": 1.34}}, {"hop": 5, "between_forms": ["I", "H"], "atoms_that_move_A": [["Si", 1.73]], "Si_at_the_top": {"height_A": 1.71, "neighbours_A": {"Ni": [2.21, 2.25, 2.26, 2.55, 2.85], "Si": [2.5, 2.67, 2.77, 2.77]}, "next_atom_beyond_those_A": 3.17, "Voronoi_volume_A3": 14.0, "Bader_charge_e": 0.45}, "top_over_its_two_ends_eV": {"r²SCAN": [0.33, 0.77]}, "top_over_the_lowest_form_eV": {"r²SCAN": 1.35}}, {"hop": 6, "between_forms": ["one that isn't listed", "one that isn't listed"], "atoms_that_move_A": [["Si", 2.88]], "Si_at_the_top": {"height_A": 1.6, "neighbours_A": {"Ni": [2.14, 2.19, 2.22]}, "next_atom_beyond_those_A": 2.54, "Voronoi_volume_A3": 15.2, "Bader_charge_e": 0.62}, "top_over_the_lowest_form_eV": {"r²SCAN": 1.47}}, {"hop": 7, "between_forms": ["one that isn't listed", "one that isn't listed"], "atoms_that_move_A": [["P", 2.91], ["Ni", 1.98], ["Si", 1.19]], "P_at_the_top": {"height_A": 0.02, "neighbours_A": {"Ni": [2.15, 2.24, 2.27, 2.28, 2.75], "Si": [2.51, 2.74]}, "next_atom_beyond_those_A": 3.17, "Voronoi_volume_A3": 13.8, "Bader_charge_e": -0.46}, "top_over_the_lowest_form_eV": {"r²SCAN": 1.49}}, {"hop": 8, "between_forms": ["G", "D"], "atoms_that_move_A": [["P", 2.91]], "P_at_the_top": {"height_A": 1.9, "neighbours_A": {"Ni": [2.11, 2.12, 2.15, 2.36], "Si": [2.31, 2.54]}, "next_atom_beyond_those_A": 2.92, "Voronoi_volume_A3": 13.3, "Bader_charge_e": -0.56}, "top_over_its_two_ends_eV": {"r²SCAN": [1.1, 1.18]}, "top_over_the_lowest_form_eV": {"r²SCAN": 1.49}}, {"hop": 9, "between_forms": ["A", "E"], "atoms_that_move_A": [["Si", 3.29]], "Si_at_the_top": {"height_A": 2.54, "neighbours_A": {"Ni": [2.22, 2.25, 2.34, 2.38, 2.83], "Si": [2.4, 2.52], "P": [2.56]}, "next_atom_beyond_those_A": 3.15, "Voronoi_volume_A3": 13.6, "Bader_charge_e": 0.49}, "top_over_its_two_ends_eV": {"r²SCAN": [1.51, 1.19]}, "top_over_the_lowest_form_eV": {"r²SCAN": 1.51}}], "lowest_route_along_[010]": {"hops_in_a_repeat": 22, "repeat_A": {"[010]": 6.69, "[-101]": 0.0}, "highest_hop": 5, "migration_barrier_eV": {"r²SCAN": 1.35, "PBEsol": 1.36, "RPBE": 1.22}}, "lowest_route_along_[-101]": {"hops_in_a_repeat": 20, "repeat_A": {"[010]": 0.0, "[-101]": 7.56}, "highest_hop": 9, "migration_barrier_eV": {"r²SCAN": 1.51, "PBEsol": 1.57, "RPBE": 1.35}}}], "result": {"in the perfect crystal": {"migration_barrier_eV": {"r²SCAN": 1.48, "PBEsol": 1.58, "RPBE": 1.38}}, "along [010]": {"migration_barrier_eV": {"r²SCAN": 1.35, "PBEsol": 1.36, "RPBE": 1.22}}, "along [-101]": {"migration_barrier_eV": {"r²SCAN": 1.51, "PBEsol": 1.57, "RPBE": 1.35}}, "segregation_energy_eV_negative_if_bound": {"r²SCAN": -0.1, "PBEsol": -0.05, "RPBE": -0.07}, "easiest_top_over_the_lowest_state_in_the_perfect_crystal_eV": {"r²SCAN": 1.25, "PBEsol": 1.32, "RPBE": 1.15}, "easiest_direction_less_the_perfect_crystal_eV": {"r²SCAN": -0.13, "PBEsol": -0.21, "RPBE": -0.16}, "agreement": "The methods agree on the sign. In r²SCAN, PBEsol and RPBE the migration barrier is lower along the boundary. They span 0.08 eV, or 38% of the largest.", "with_the_segregation_energy_counted": {"about": "That difference plus the segregation energy is the change in the activation energy of the flux that this defect carries, while it's dilute and in equilibrium with the perfect crystal. A strongly bound one soon fills its sites, and then gains less. Another defect may carry more.", "easiest_direction_less_the_perfect_crystal_eV": {"r²SCAN": -0.23, "PBEsol": -0.26, "RPBE": -0.23}, "agreement": "The methods agree on the sign. In r²SCAN, PBEsol and RPBE that flux has a lower activation energy along the boundary. They span 0.03 eV, or 12% of the largest."}, "log10_rates": {"about": "The common logarithm of (kT/h) exp(−E/kT), per second, with that migration barrier as E. The prefactor is assumed, and entropies and correlation are left out, so it may be off by a few powers of ten. It's for a defect that is already there.", "at_100_C": {"easiest direction": {"r²SCAN": -5.3, "PBEsol": -5.5, "RPBE": -3.6, "spread": 1.9}, "perfect crystal": {"r²SCAN": -7.1, "PBEsol": -8.4, "RPBE": -5.7, "spread": 2.7}}, "at_400_C": {"easiest direction": {"r²SCAN": 3.0, "PBEsol": 3.0, "RPBE": 4.0, "spread": 1.0}, "perfect crystal": {"r²SCAN": 2.1, "PBEsol": 1.3, "RPBE": 2.8, "spread": 1.5}}}}, "structures": {"of": "P in place of Si, with one Si vacancy, at the boundary, relaxed in r²SCAN", "cell_A": [[6.6893, 7.5588, 0.0], [-6.6893, 7.5588, 0.0], [0.0, 0.0, 26.6576]], "boundary_at_z_A": 13.33, "symbols": "Ni Ni Ni Ni Ni Ni Ni Ni Ni Ni Ni Ni Ni Ni Ni Ni Ni Ni Ni Ni Ni Ni Ni Ni Si Si Si Si Si Si Si Si Si Si Si Si Si Si Si Si Ni Ni Ni Ni Ni Ni Ni Ni Ni Ni Ni Ni Ni Ni Ni Ni Ni Ni Ni Ni Ni Ni Ni Ni Ni Ni Ni Ni Ni Ni Ni Ni Ni Ni Ni Ni Ni Ni Ni Ni Ni Ni Ni Ni Ni Ni Ni Ni Ni Ni Ni Ni Ni Ni Ni Ni Ni Ni Ni Ni Ni Ni Ni Ni Ni Ni Ni Ni Ni Ni Ni Ni Ni Ni Ni Ni Ni Ni Ni Ni Ni Ni Ni Ni Ni Ni Ni Ni Si Si Si Si Si Si Si Si Si Si Si Si Si Si Si Si Si Si Si Si Si Si Si Si Si Si Si Si Si Si Si Si Si Si Si Si Si Si Si Si Si Si Si Si Si Si Si Si Si Si Si Si Si Si Si Si Si Si Si Si Si Si Si Si Si Si Si Si Si Si Si Si Si Si Si Si Si Si Si Si Si Si Si Si Si Si Si Si Si Si Si Si Si Si P", "lowest_form_A": [[0.57, 6.38, 0.34], [4.44, 6.38, 0.34], [0.96, 4.14, 1.7], [4.05, 4.14, 1.7], [2.51, 0.21, 1.78], [5.85, 0.26, 1.91], [5.85, 4.04, 24.75], [2.51, 3.99, 24.88], [0.96, 0.36, 24.96], [4.05, 0.36, 24.96], [4.44, 2.61, 26.31], [0.57, 2.6, 26.31], [0.57, 13.94, 0.34], [4.44, 13.94, 0.34], [0.96, 11.7, 1.7], [4.05, 11.7, 1.7], [2.51, 7.77, 1.78], [5.85, 7.82, 1.91], [5.85, 11.6, 24.75], [2.51, 11.55, 24.88], [0.96, 7.92, 24.96], [4.05, 7.92, 24.96], [4.44, 10.16, 26.31], [0.57, 10.16, 26.31], [2.51, 5.13, 0.21], [5.85, 4.46, 0.3], [0.84, 1.82, 1.82], [4.18, 1.82, 1.82], [0.84, 5.6, 24.84], [4.18, 5.6, 24.84], [5.85, 0.68, 26.36], [2.51, 1.35, 26.45], [2.51, 12.69, 0.21], [5.85, 12.02, 0.3], [0.84, 9.38, 1.82], [4.18, 9.38, 1.82], [0.84, 13.16, 24.84], [4.18, 13.16, 24.84], [5.85, 8.24, 26.36], [2.51, 8.91, 26.45], [0.83, 2.86, 4.03], [4.18, 2.86, 4.03], [2.5, 6.61, 4.14], [5.85, 6.57, 4.14], [4.19, 0.65, 5.46], [0.84, 0.66, 5.47], [5.85, 4.38, 5.51], [2.5, 4.37, 5.55], [4.16, 6.98, 7.8], [0.83, 6.97, 7.8], [5.86, 3.15, 7.86], [2.53, 3.13, 7.86], [0.83, 4.71, 9.14], [4.17, 4.75, 9.2], [5.79, 0.95, 9.32], [2.52, 0.92, 9.31], [0.84, 3.57, 11.39], [4.13, 3.62, 11.56], [5.72, 7.21, 11.63], [2.69, 7.23, 11.75], [2.18, 5.04, 12.98], [6.14, 4.96, 12.98], [6.13, 1.21, 13.67], [2.23, 1.19, 13.67], [5.72, 3.42, 15.02], [2.64, 3.42, 15.01], [4.18, 7.34, 15.09], [0.84, 7.27, 15.14], [5.86, 4.69, 17.35], [2.5, 4.7, 17.35], [4.18, 0.96, 17.45], [0.84, 0.99, 17.46], [2.51, 6.91, 18.77], [5.85, 6.91, 18.78], [0.83, 3.2, 18.82], [4.18, 3.2, 18.86], [2.51, 0.58, 21.11], [5.86, 0.58, 21.15], [0.84, 4.43, 21.19], [4.18, 4.43, 21.19], [5.85, 2.79, 22.51], [2.51, 2.83, 22.52], [0.83, 6.64, 22.63], [4.18, 6.64, 22.62], [0.83, 10.43, 4.02], [4.18, 10.42, 4.03], [2.51, 14.17, 4.14], [5.86, 14.13, 4.14], [4.16, 8.21, 5.46], [0.84, 8.23, 5.45], [5.86, 11.92, 5.51], [2.51, 11.94, 5.54], [4.2, 14.54, 7.8], [0.83, 14.54, 7.83], [5.82, 10.68, 7.85], [2.5, 10.71, 7.86], [0.84, 12.32, 9.19], [4.19, 12.31, 9.2], [5.84, 8.48, 9.31], [2.57, 8.51, 9.32], [0.84, 11.09, 11.4], [4.23, 11.18, 11.56], [5.67, 14.79, 11.75], [2.64, 14.77, 11.63], [2.22, 12.52, 12.98], [6.18, 12.6, 12.98], [6.13, 8.75, 13.67], [2.24, 8.77, 13.67], [5.72, 10.98, 15.0], [2.64, 10.98, 15.02], [4.18, 14.9, 15.09], [0.84, 14.86, 15.22], [5.86, 12.25, 17.35], [2.5, 12.25, 17.35], [4.18, 8.51, 17.45], [0.84, 8.54, 17.44], [2.51, 14.47, 18.78], [5.86, 14.47, 18.78], [0.83, 10.76, 18.82], [4.18, 10.76, 18.86], [2.51, 8.14, 21.11], [5.85, 8.14, 21.15], [0.84, 11.99, 21.19], [4.18, 11.99, 21.19], [5.85, 10.35, 22.52], [2.5, 10.39, 22.52], [0.83, 14.2, 22.63], [4.19, 14.2, 22.62], [0.83, 6.3, 2.59], [4.18, 6.3, 2.59], [5.85, 4.37, 3.2], [2.51, 4.4, 3.32], [2.51, 1.3, 3.84], [5.86, 1.3, 3.88], [4.17, 5.95, 5.7], [0.84, 5.97, 5.71], [4.2, 2.85, 6.29], [0.83, 2.86, 6.31], [5.88, 0.93, 7.06], [2.52, 0.93, 7.04], [5.85, 5.4, 7.65], [2.48, 5.4, 7.68], [0.84, 2.47, 9.43], [4.17, 2.52, 9.51], [4.12, 6.95, 10.04], [5.85, 5.05, 10.74], [2.42, 5.17, 10.7], [5.83, 1.98, 11.47], [2.5, 1.98, 11.5], [4.2, 6.15, 13.12], [4.18, 2.42, 13.51], [0.84, 3.12, 13.6], [2.54, 5.72, 15.18], [5.85, 5.74, 15.15], [2.51, 1.26, 15.9], [5.86, 1.25, 15.9], [0.84, 3.2, 16.51], [4.18, 3.16, 16.63], [4.18, 6.26, 17.16], [0.84, 6.26, 17.17], [2.51, 1.62, 19.0], [5.86, 1.61, 19.01], [2.5, 4.71, 19.62], [5.86, 4.7, 19.62], [0.83, 6.64, 20.36], [4.18, 6.63, 20.35], [0.84, 2.17, 20.96], [4.18, 2.17, 20.97], [5.85, 5.08, 22.77], [2.51, 5.08, 22.83], [2.51, 0.62, 23.34], [5.85, 0.59, 23.46], [0.83, 2.52, 24.07], [4.18, 2.52, 24.07], [0.83, 13.86, 2.59], [4.18, 13.86, 2.59], [5.86, 11.93, 3.2], [2.51, 11.96, 3.32], [2.5, 8.86, 3.83], [5.85, 8.86, 3.89], [4.19, 13.51, 5.7], [0.84, 13.52, 5.7], [4.17, 10.41, 6.29], [0.83, 10.43, 6.3], [5.84, 8.48, 7.03], [2.48, 8.49, 7.06], [5.88, 12.96, 7.67], [2.51, 12.97, 7.66], [0.84, 9.97, 9.44], [4.19, 10.07, 9.51], [4.24, 14.51, 10.04], [0.84, 14.54, 10.14], [5.94, 12.73, 10.7], [2.51, 12.6, 10.74], [5.86, 9.54, 11.5], [2.53, 9.54, 11.47], [0.84, 14.46, 13.0], [4.16, 13.71, 13.12], [4.18, 9.98, 13.51], [0.84, 10.68, 13.62], [2.51, 13.3, 15.15], [5.82, 13.28, 15.18], [2.51, 8.81, 15.9], [5.86, 8.82, 15.9], [0.84, 10.74, 16.51], [4.18, 10.72, 16.63], [4.18, 13.82, 17.16], [0.84, 13.82, 17.21], [2.5, 9.18, 19.0], [5.85, 9.17, 19.02], [2.5, 12.27, 19.62], [5.86, 12.26, 19.62], [0.83, 14.2, 20.35], [4.19, 14.19, 20.35], [0.84, 9.73, 20.95], [4.18, 9.72, 20.97], [5.85, 12.64, 22.77], [2.51, 12.64, 22.83], [2.51, 8.18, 23.34], [5.85, 8.14, 23.46], [0.83, 10.08, 24.07], [4.18, 10.08, 24.07], [0.84, 7.0, 12.94]], "top_of_the_easiest_route_A": [[0.57, 6.38, 0.34], [4.44, 6.38, 0.34], [0.96, 4.14, 1.7], [4.05, 4.14, 1.7], [2.51, 0.21, 1.78], [5.85, 0.26, 1.91], [5.85, 4.04, 24.75], [2.51, 3.99, 24.88], [0.96, 0.36, 24.96], [4.05, 0.36, 24.96], [4.44, 2.61, 26.31], [0.57, 2.6, 26.31], [0.57, 13.94, 0.34], [4.44, 13.94, 0.34], [0.96, 11.7, 1.7], [4.05, 11.7, 1.7], [2.51, 7.77, 1.78], [5.85, 7.82, 1.91], [5.85, 11.6, 24.75], [2.51, 11.55, 24.88], [0.96, 7.92, 24.96], [4.05, 7.92, 24.96], [4.44, 10.16, 26.31], [0.57, 10.16, 26.31], [2.51, 5.13, 0.21], [5.85, 4.46, 0.3], [0.84, 1.82, 1.82], [4.18, 1.82, 1.82], [0.84, 5.6, 24.84], [4.18, 5.6, 24.84], [5.85, 0.68, 26.36], [2.51, 1.35, 26.45], [2.51, 12.69, 0.21], [5.85, 12.02, 0.3], [0.84, 9.38, 1.82], [4.18, 9.38, 1.82], [0.84, 13.16, 24.84], [4.18, 13.16, 24.84], [5.85, 8.24, 26.36], [2.51, 8.91, 26.45], [0.83, 2.87, 4.03], [4.19, 2.86, 4.03], [2.51, 6.61, 4.14], [5.86, 6.57, 4.14], [4.18, 0.65, 5.46], [0.85, 0.66, 5.46], [5.86, 4.37, 5.5], [2.52, 4.36, 5.55], [4.19, 6.98, 7.79], [0.84, 6.98, 7.83], [5.86, 3.13, 7.86], [2.52, 3.14, 7.88], [0.86, 4.77, 9.2], [4.2, 4.73, 9.22], [5.86, 0.92, 9.31], [2.5, 0.94, 9.3], [0.9, 3.48, 11.44], [4.13, 3.52, 11.56], [5.72, 7.22, 11.65], [2.68, 7.2, 11.66], [2.24, 4.99, 13.0], [6.26, 5.07, 13.04], [6.15, 1.19, 13.65], [2.24, 1.26, 13.63], [5.76, 3.44, 15.05], [2.66, 3.46, 15.03], [4.24, 7.4, 15.1], [0.82, 7.32, 15.23], [5.89, 4.7, 17.44], [2.5, 4.72, 17.35], [4.17, 0.98, 17.45], [0.83, 1.04, 17.46], [2.54, 6.91, 18.77], [5.83, 6.92, 18.8], [0.82, 3.21, 18.83], [4.16, 3.2, 18.89], [2.5, 0.58, 21.11], [5.85, 0.58, 21.15], [0.83, 4.44, 21.18], [4.16, 4.43, 21.21], [5.85, 2.79, 22.52], [2.5, 2.83, 22.52], [0.82, 6.64, 22.62], [4.18, 6.64, 22.64], [0.83, 10.42, 4.03], [4.19, 10.42, 4.03], [2.51, 14.17, 4.14], [5.86, 14.13, 4.14], [4.18, 8.21, 5.45], [0.85, 8.21, 5.46], [5.86, 11.93, 5.5], [2.51, 11.93, 5.54], [4.19, 14.54, 7.78], [0.83, 14.54, 7.83], [5.85, 10.7, 7.86], [2.52, 10.7, 7.87], [0.81, 12.34, 9.2], [4.2, 12.3, 9.19], [5.87, 8.48, 9.3], [2.52, 8.47, 9.3], [0.87, 11.09, 11.41], [4.15, 11.15, 11.53], [5.74, 14.76, 11.62], [2.65, 14.82, 11.61], [2.29, 12.53, 12.94], [6.14, 12.53, 12.98], [6.11, 8.8, 13.66], [2.21, 8.77, 13.65], [5.68, 11.03, 15.03], [2.63, 10.94, 15.03], [4.17, 15.02, 15.08], [0.79, 14.99, 15.24], [5.84, 12.28, 17.35], [2.45, 12.27, 17.34], [4.17, 8.52, 17.47], [0.84, 8.55, 17.47], [2.5, 14.48, 18.76], [5.82, 14.48, 18.77], [0.84, 10.74, 18.86], [4.17, 10.77, 18.89], [2.51, 8.14, 21.12], [5.86, 8.14, 21.16], [0.85, 11.99, 21.21], [4.17, 12.0, 21.2], [5.85, 10.35, 22.52], [2.5, 10.39, 22.53], [0.83, 14.2, 22.63], [4.18, 14.2, 22.62], [0.83, 6.3, 2.58], [4.18, 6.3, 2.58], [5.85, 4.37, 3.19], [2.51, 4.4, 3.32], [2.51, 1.3, 3.83], [5.86, 1.3, 3.89], [4.19, 5.95, 5.68], [0.84, 5.95, 5.7], [4.19, 2.85, 6.3], [0.84, 2.86, 6.3], [5.86, 0.92, 7.03], [2.51, 0.93, 7.04], [5.85, 5.39, 7.63], [2.52, 5.4, 7.66], [0.83, 2.5, 9.42], [4.2, 2.48, 9.47], [4.2, 6.94, 10.02], [0.86, 6.98, 10.15], [5.85, 5.01, 10.83], [2.52, 5.07, 10.76], [5.86, 1.97, 11.5], [0.85, 6.89, 13.02], [4.24, 6.13, 13.2], [4.23, 2.43, 13.6], [0.82, 3.18, 13.7], [2.59, 5.8, 15.16], [8.27, 5.38, 15.04], [2.49, 1.28, 15.88], [5.86, 1.27, 15.9], [0.83, 3.24, 16.51], [4.22, 3.23, 16.65], [4.25, 6.25, 17.09], [0.83, 6.27, 17.2], [2.5, 1.63, 19.01], [5.84, 1.62, 19.02], [2.51, 4.72, 19.62], [5.85, 4.7, 19.66], [0.83, 6.65, 20.34], [4.18, 6.63, 20.37], [0.83, 2.18, 20.96], [4.17, 2.16, 20.98], [5.85, 5.08, 22.77], [2.5, 5.08, 22.83], [2.51, 0.62, 23.34], [5.85, 0.58, 23.46], [0.83, 2.52, 24.07], [4.18, 2.52, 24.07], [0.83, 13.86, 2.58], [4.18, 13.86, 2.59], [5.86, 11.93, 3.19], [2.51, 11.96, 3.32], [2.51, 8.86, 3.83], [5.86, 8.86, 3.88], [4.18, 13.5, 5.68], [0.84, 13.52, 5.7], [4.18, 10.41, 6.29], [0.84, 10.42, 6.29], [5.86, 8.49, 7.03], [2.51, 8.49, 7.03], [5.87, 12.96, 7.63], [2.5, 12.96, 7.66], [0.85, 10.04, 9.44], [4.19, 10.05, 9.49], [4.21, 14.49, 10.01], [0.82, 14.53, 10.14], [5.88, 12.57, 10.76], [2.51, 12.63, 10.71], [5.83, 9.55, 11.5], [2.53, 9.51, 11.48], [0.86, 14.54, 13.02], [4.18, 13.8, 13.15], [4.16, 10.01, 13.52], [0.82, 10.68, 13.61], [5.76, 13.35, 15.15], [2.52, 8.78, 15.9], [5.83, 8.87, 15.91], [0.8, 10.76, 16.56], [4.16, 10.74, 16.66], [4.12, 13.84, 17.08], [0.79, 13.88, 17.22], [2.51, 9.17, 19.02], [5.84, 9.18, 19.02], [2.49, 12.28, 19.61], [5.84, 12.28, 19.62], [0.83, 14.19, 20.36], [4.17, 14.2, 20.35], [0.84, 9.73, 20.97], [4.18, 9.73, 20.98], [5.85, 12.64, 22.77], [2.51, 12.64, 22.83], [2.51, 8.18, 23.34], [5.85, 8.15, 23.46], [0.83, 10.08, 24.07], [4.18, 10.08, 24.07], [2.54, 1.95, 11.48]]}, "run_times": ["search for forms and paths on the learned potential PET-MAD (223 atoms): 13,036 s on 16 vCPUs (AMD EPYC).", "r²SCAN relaxations of forms, paths and saddles in the DFT code, 28 runs (223 atoms): 17 to 229 s each on one H100.", "force constants on the learned potential PET-MAD, from which DFT's optimiser starts, 24 runs (223 atoms): 80 to 481 s each on 8 vCPUs (AMD EPYC, Intel Xeon).", "search for forms and paths on the learned potential PET-MAD, 13 runs (95 to 223 atoms): 4 to 979 s each on 8 vCPUs (AMD EPYC, Intel Xeon).", "r²SCAN single point, with a search for lower electronic states, in the DFT code, 18 runs (223 atoms): 54 to 81 s each on one H100.", "PBEsol stresses of the perfect crystal, for its lattice, in the DFT code (8 atoms): 54 s on 16 vCPUs (AMD EPYC).", "PBEsol single point, with a search for lower electronic states, in the DFT code, 5 runs (223 atoms): 29 to 39 s each on one H100.", "RPBE stresses of the perfect crystal, for its lattice, in the DFT code (8 atoms): 49 s on 16 vCPUs (AMD EPYC).", "RPBE single point, with a search for lower electronic states, in the DFT code, 5 runs (223 atoms): 30 to 38 s each on one H100.", "r²SCAN single point, with a search for lower electronic states, in the DFT code (224 atoms): 55 s on one H200.", "PBEsol single point, with a search for lower electronic states, in the DFT code (224 atoms): 27 s on one H200.", "RPBE single point, with a search for lower electronic states, in the DFT code (224 atoms): 39 s on one H200.", "r²SCAN relaxations of forms, paths and saddles in the DFT code, 13 runs (95 atoms): 143 to 627 s each on 8 vCPUs (AMD EPYC 9755, Intel Xeon, Intel Xeon 6975P-C).", "r²SCAN single point, with a search for lower electronic states, in the DFT code, 7 runs (95 to 96 atoms): 413 to 632 s each on 8 vCPUs (AMD EPYC, AMD EPYC 9755, Intel Xeon 6975P-C).", "PBEsol single point, with a search for lower electronic states, in the DFT code, 3 runs (95 to 96 atoms): 130 to 172 s each on 8 vCPUs (AMD EPYC).", "RPBE single point, with a search for lower electronic states, in the DFT code, 3 runs (95 to 96 atoms): 156 to 249 s each on 8 vCPUs (AMD EPYC, AMD EPYC 9755, Intel Xeon)."]}